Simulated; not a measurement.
{"formula": "AgRuO4F", "space_group": "C2/m", "property": "refractive index and optical absorption", "method": {"name": "r²SCAN by independent particles, moved to HSE06's gap, without excitons, local fields, phonons or spin–orbit coupling", "program": "dft", "known_error": "In our tests on 54 crystals with direct gaps over 1.2 eV, it missed the refractive index measured below the gap by 3% on average, while Abbe numbers were about a quarter too high, and absorption near the edge was often only half the measured."}, "notes": ["The onsets share the error of HSE06's gap. In our one test on a compound with trivalent Cu, Ag or Au, the mixed-valent AgO, HSE06's gap was a few tenths of an eV narrower than the measured one, though it often overstates other metals' gaps between d levels.", "Coordinates of k are in the reciprocal axes of the conventional cell.", "The remaining notes are on the crystal's structure and ground state.", "r²SCAN puts Cu's and Ag's filled d levels too high, so such a compound's gap is typically 0.8 to 1.5 eV too narrow, and can close."], "caution": "Some of these results are doubtful; see the notes after them.", "values": {"refractive_index_at_long_wavelengths": 3.48, "electronic_permittivity": 12.1, "refractive_index_at_589_nm": 2.9, "refractive_index_at_589_nm_by_polarisation": {"nearly perpendicular to the bc plane": 2.26, "at 8° from c": 2.89, "along b": 3.51}, "birefringence_at_long_wavelengths": 1.512, "birefringence_at_589_nm": 1.245, "abbe_number": null, "onset_of_direct_absorption_at_1_per_μm_eV": 0.59, "onset_above_band_gap_eV": 0.04, "onset_of_direct_absorption_at_10_per_μm_eV": 0.85, "direct_absorption_at_589_nm_per_μm": 24, "efficiency_of_an_ideal_solar_cell_0.5_μm_thick_by_direct_absorption_percent": 16.2}, "structure": {"cell": {"a": 9.02, "b": 7.523, "c": 7.861, "beta": 117.78}, "sites": [["Ag", "4i", 0.2004, 0, 0.1666], ["Ru", "4i", 0.3632, 0, 0.7157], ["O", "4i", 0.3469, 0, 0.4899], ["O", "4i", 0.4252, 0, 0.1251], ["O", "8j", 0.2274, 0.3124, 0.2575], ["F", "4i", 0.0473, 0, 0.8528]], "relaxed_in": "r²SCAN", "starting_structure": "a calculated one from the Alexandria database"}, "ground_state": {"method": "r²SCAN", "program": "dft", "energy_above_hull_meV_per_atom": 90, "magnetic_order": "none"}, "notes_on_the_results": {"notes": ["Every transition is moved up by 0.35 eV, which makes the least direct gap 0.59 eV, as in HSE06. The band gap in HSE06 is 0.54 eV, and without phonons nothing is absorbed between the two.", "The transition across r²SCAN's least direct gap, at a point near k = (0.58, 0, 0), is forbidden or nearly so: its Kane energy 2|p|²/m is under 0.01 eV. No transition at that point up to 3.0 eV higher has a mean Kane energy of 1 eV.", "The polarisations' onsets lie close together: their spread, from where one reaches 1 per μm to where all do, is 0.04 eV.", "Up to 8 eV, the mean ε₂, smoothed by 0.1 eV, has 5 peaks, of which the lowest in energy and the most prominent are 13 at 1.0 eV, 5.9 at 2.2 eV, 6.6 at 3.7 eV and 3.5 at 6.3 eV.", "Light of 589 nm lies above the direct gap, so the index there is the real part of a complex one, which we haven't tested and which can change fast with the wavelength. The mean index doesn't rise from 656 nm to 486, where it is 2.21 and 2.09, so it has no Abbe number.", "Sunlight (AM1.5G) offers 65.2 mA/cm² above the band gap of 0.54 eV, of which a film 500 nm thick on a mirror, with no reflection at its front, absorbs 62.8. With only the radiative loss of a perfect absorber with that gap, a film's efficiency would be 16.2%. That is as uncertain as the absorption near the edge.", "The shift exceeds the gap that it corrects, so the strength of the absorption near the edge is uncertain.", "Where absorption is strong near so narrow a direct gap, a small error in that gap changes the index greatly, even at long wavelengths. So the index, the permittivity and any birefringence may be far off.", "In hindsight, the test on AgO probably shows no error of HSE06's."]}, "run_times": {"this_property": ["HSE06 single point with band energies, 2 runs (14 atoms, 64 k-points): 26 s (bands at 6 k-points) and 34 s (bands at 14 k-points) on 16 vCPUs (AMD EPYC).", "HSE06 single point (14 atoms, 64 k-points): 22 s on 16 vCPUs (AMD EPYC).", "r²SCAN single point with independent-particle optics (14 atoms, 144 k-points, 36-point k-mesh for the optics, 124 bands, k·p interpolation between the k-points): 81 s on 4 vCPUs (AMD EPYC).", "r²SCAN single point with independent-particle optics (14 atoms, 144 k-points, 1 k-point for the optics, 27 empty bands): 33 s on 4 vCPUs (AMD EPYC).", "Together these used 29 vCPU-minutes."]}}